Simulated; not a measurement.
{"material": "monolayer GaSe on Ru(11-20)", "family": "contacts to monolayer semiconductors", "design": {"channel": "GaSe", "contact": "Ru", "face": "(11-20)"}, "system": "monolayer GaSe on Ru(11-20)", "channel": "GaSe", "contact": "Ru", "contact_structure": "hcp", "contact_face": "(11-20)", "method": "One unstrained sheet on a slab of the contact, relaxed in r²SCAN+rVV10 by our DFT code, with 0.1 eV of Gaussian smearing, from a structure that the learned potential PET-MAD had chosen and relaxed. The free sheet's HSE06 band edges, with spin–orbit shifts from r²SCAN in VASP, are placed by the electrostatic potential at the sheet's innermost atoms. The values are the cells' weighted mean.", "check_against_measurements": {"summary": "Against published spectra of 18 monolayers on clean conductors (such as those of Bruix et al.), hole barriers were 0.20 eV off (root mean square, and 0.64 at worst), and the change from one channel to another 0.13 eV off, while three monolayer transistors' electron barriers (Xing et al. and Liu et al.) were 0.16 to 0.63 eV under the calculated ones. The change from one contact to another is much less sure: in those spectra it was 0.23 eV off, no better than predicting no change (0.20), and in devices, mostly of thicker flakes that were calculated as one sheet, it was 0.34 eV off against 0.42, a gain that rests on one laboratory's series, with only 5 of 14 large calculated changes measured at half their size or more. One more measured contact gave no result, as its relaxation didn't settle. A later comparison, with one spectrum each of MoSSe, WSSe, PtTe₂, phosphorene, arsenene and PbI₂ (such as that of Sakano et al.), was worse: their hole barriers were 0.38 eV off (0.73 for phosphorene), and a change of channel 0.41 eV, against 0.73 for predicting none. Beyond those, only the dichalcogenides of Mo and W, PtSe₂, InSe and GaSe were compared. The other properties, the metallic compounds and most of the other contacts weren't.", "properties": {"electron barrier": {"bar": "missed, with an error of 0.23 eV in a change of contact in spectra, against 0.20 for predicting no change, though it met the bar in devices and, over all the spectra, for a change of channel", "least_change_taken_as_resolved": "0.45 eV"}, "hole barrier": {"bar": "missed, with an error of 0.23 eV in a change of contact in spectra, against 0.20 for predicting no change, though it met the bar in devices and, over all the spectra, for a change of channel", "least_change_taken_as_resolved": "0.45 eV"}}, "failed": {"a barrier's change between two contacts, against spectra": "an error in a change of 0.23 eV, against a bar of 0.40 and 0.20 for predicting no change, though it beat that against devices"}}, "limits": "This is an ideal, clean and static contact to an undoped sheet, unlike a metal that is evaporated straight onto one. The free sheet's edges are moved rigidly, which leaves out the contact's screening of the gap and the mixing of their states. Barriers read from transistors can be far lower. Only pure Fe, Co and Ni have spin, and no charge density wave is looked for, though a contact's free top layer can relax into one. The sheet can shift one thin slab's work function by up to about 0.3 eV.", "caution": "Some of these results are doubtful; see the notes after them.", "definitions": "The electron barrier is the sheet's conduction edge less the Fermi level, and the hole barrier the Fermi level less its valence edge. The spacing is between the two facing planes of atoms. The work of separation parts the two without letting either relax.", "free_sheet": {"structure": "GaSe type", "lattice_A": [3.75, 3.75], "ionisation_energy_eV": 6.312, "electron_affinity_eV": 3.324}, "values": {"electron_barrier_eV": 1.003, "hole_barrier_eV": 1.985, "work_function_of_slab_underside_eV": 4.462, "vacuum_level_change_on_adding_sheet_eV": -0.145, "rigid_work_of_separation_J_per_m2": 1.599, "spacing_between_outer_planes_A": 2.164}, "cells": [{"contact_thickness": "6 planes", "contact_strains": [0.0004, -0.0366], "area_A2": 133.98, "weight": 0.5, "values": {"electron_barrier_eV": 1.009, "hole_barrier_eV": 1.979, "work_function_of_slab_underside_eV": 4.51, "vacuum_level_change_on_adding_sheet_eV": -0.186, "rigid_work_of_separation_J_per_m2": 1.592, "spacing_between_outer_planes_A": 2.161}, "largest_force_eV_per_A": 0.04, "structure_from_learned_potential": {"cell_A": [[-1.875, 9.743, 0.0], [-13.126, -3.248, 0.0], [0.0, 0.0, 27.915]], "symbols": ["Ga", "Ga", "Se", "Se", "Ga", "Ga", "Se", "Se", "Ga", "Ga", "Se", "Se", "Ga", "Ga", "Se", "Se", "Ga", "Ga", "Se", "Se", "Ga", "Ga", "Se", "Se", "Ga", "Ga", "Se", "Se", "Ga", "Ga", "Se", "Se", "Ga", "Ga", "Se", "Se", "Ga", "Ga", "Se", "Se", "Ga", "Ga", "Se", "Se", "Ru", "Ru", "Ru", "Ru", "Ru", "Ru", "Ru", "Ru", "Ru", "Ru", "Ru", "Ru", "Ru", "Ru", "Ru", "Ru", "Ru", "Ru", "Ru", "Ru", "Ru", "Ru", "Ru", "Ru", "Ru", "Ru", "Ru", "Ru", "Ru", "Ru", "Ru", "Ru", "Ru", "Ru", "Ru", "Ru", "Ru", "Ru", "Ru", "Ru", "Ru", "Ru", "Ru", "Ru", "Ru", "Ru", "Ru", "Ru", "Ru", "Ru", "Ru", "Ru", "Ru", "Ru", "Ru", "Ru", "Ru", "Ru", "Ru", "Ru", "Ru", "Ru", "Ru", "Ru", "Ru", "Ru", "Ru", "Ru", "Ru", "Ru", "Ru", "Ru", "Ru", "Ru", "Ru", "Ru", "Ru", "Ru", "Ru", "Ru", "Ru", "Ru", "Ru", "Ru"], "positions_A": [[-13.28, 7.695, 19.547], [-13.22, 7.711, 17.103], [-13.259, 9.862, 20.702], [-13.46, 9.868, 15.91], [-15.208, 10.911, 19.636], [-15.286, 10.806, 17.225], [-15.069, 13.183, 20.493], [-15.527, 12.804, 15.84], [-9.571, 7.732, 19.456], [-9.599, 7.729, 16.975], [-9.587, 9.873, 20.666], [-9.342, 9.903, 15.668], [-11.434, 10.905, 19.389], [-11.353, 10.831, 16.89], [-11.548, 13.137, 20.367], [-11.144, 12.979, 15.594], [-13.329, 14.228, 18.895], [-13.354, 14.118, 16.17], [-13.27, 16.231, 20.491], [-13.334, 16.878, 15.418], [-5.784, 7.701, 19.669], [-5.768, 7.651, 17.187], [-5.826, 9.867, 20.856], [-5.711, 9.799, 15.955], [-7.651, 10.939, 19.595], [-7.61, 10.914, 17.119], [-7.726, 13.119, 20.754], [-7.549, 13.141, 16.054], [-9.55, 14.208, 19.502], [-9.535, 14.116, 17.063], [-9.608, 16.358, 20.686], [-9.556, 16.339, 15.936], [-2.11, 7.672, 19.612], [-2.192, 7.643, 17.151], [-2.009, 9.857, 20.77], [-2.043, 9.836, 16.102], [-3.93, 10.956, 19.724], [-3.972, 10.871, 17.276], [-3.932, 13.127, 20.894], [-4.028, 13.0, 16.075], [-5.794, 14.247, 19.716], [-5.757, 14.3, 17.251], [-5.805, 16.386, 20.915], [-5.865, 16.348, 15.81], [-5.27, 7.332, 13.701], [-2.653, 3.672, 13.678], [-0.004, 0.026, 13.662], [-8.814, 5.035, 13.713], [-6.132, 1.322, 13.698], [-12.296, 2.786, 13.683], [-9.585, -0.917, 13.64], [-2.69, 0.11, 13.688], [-1.901, 6.124, 13.708], [-12.306, -0.793, 13.683], [-7.974, 7.517, 13.651], [-5.306, 3.795, 13.65], [-11.551, 5.285, 13.814], [-8.842, 1.528, 13.73], [-4.808, -0.48, 12.332], [-4.01, 5.555, 12.316], [-1.342, 1.849, 12.344], [-10.175, 6.939, 12.356], [-7.495, 3.231, 12.351], [-13.658, 4.634, 12.372], [-10.992, 0.94, 12.342], [-3.985, 1.934, 12.34], [-3.167, 7.975, 12.349], [-13.622, 1.02, 12.35], [-7.435, -0.393, 12.31], [-6.655, 5.644, 12.352], [-10.943, -2.688, 12.336], [-10.138, 3.341, 12.334], [-6.161, 1.392, 10.991], [-5.358, 7.424, 10.991], [-2.679, 3.712, 10.991], [-9.644, -0.928, 10.991], [-8.84, 5.104, 10.991], [-15.001, 6.496, 10.991], [-12.322, 2.784, 10.991], [-5.313, 3.789, 10.991], [-2.634, 0.077, 10.991], [-1.83, 6.109, 10.991], [-8.795, 1.469, 10.991], [-7.992, 7.501, 10.991], [-12.278, -0.851, 10.991], [-11.474, 5.181, 10.991], [-7.5, 3.248, 9.631], [-4.822, -0.464, 9.631], [-4.018, 5.568, 9.631], [-10.983, 0.928, 9.631], [-10.179, 6.96, 9.631], [-1.339, 1.856, 9.631], [-13.662, 4.64, 9.631], [-6.652, 5.645, 9.631], [-3.974, 1.933, 9.631], [-3.17, 7.965, 9.631], [-10.135, 3.325, 9.631], [-7.456, -0.387, 9.631], [-13.617, 1.005, 9.631], [-12.813, 7.037, 9.631], [-8.84, 5.104, 8.27], [-6.161, 1.392, 8.27], [-5.358, 7.424, 8.27], [-12.322, 2.784, 8.27], [-9.644, -0.928, 8.27], [-2.679, 3.712, 8.27], [-15.001, 6.496, 8.27], [-7.992, 7.501, 8.27], [-5.313, 3.789, 8.27], [-2.634, 0.077, 8.27], [-11.474, 5.181, 8.27], [-8.795, 1.469, 8.27], [-1.83, 6.109, 8.27], [-12.278, -0.851, 8.27], [-10.179, 6.96, 7.0], [-7.5, 3.248, 7.0], [-4.822, -0.464, 7.0], [-13.662, 4.64, 7.0], [-10.983, 0.928, 7.0], [-4.018, 5.568, 7.0], [-1.339, 1.856, 7.0], [-7.456, -0.387, 7.0], [-6.652, 5.645, 7.0], [-3.974, 1.933, 7.0], [-12.813, 7.037, 7.0], [-10.135, 3.325, 7.0], [-3.17, 7.965, 7.0], [-13.617, 1.005, 7.0]]}, "structure_after_dft": {"cell_A": [[-1.875, 9.743, 0.0], [-13.126, -3.248, 0.0], [0.0, 0.0, 27.915]], "symbols": ["Ga", "Ga", "Se", "Se", "Ga", "Ga", "Se", "Se", "Ga", "Ga", "Se", "Se", "Ga", "Ga", "Se", "Se", "Ga", "Ga", "Se", "Se", "Ga", "Ga", "Se", "Se", "Ga", "Ga", "Se", "Se", "Ga", "Ga", "Se", "Se", "Ga", "Ga", "Se", "Se", "Ga", "Ga", "Se", "Se", "Ga", "Ga", "Se", "Se", "Ru", "Ru", "Ru", "Ru", "Ru", "Ru", "Ru", "Ru", "Ru", "Ru", "Ru", "Ru", "Ru", "Ru", "Ru", "Ru", "Ru", "Ru", "Ru", "Ru", "Ru", "Ru", "Ru", "Ru", "Ru", "Ru", "Ru", "Ru", "Ru", "Ru", "Ru", "Ru", "Ru", "Ru", "Ru", "Ru", "Ru", "Ru", "Ru", "Ru", "Ru", "Ru", "Ru", "Ru", "Ru", "Ru", "Ru", "Ru", "Ru", "Ru", "Ru", "Ru", "Ru", "Ru", "Ru", "Ru", "Ru", "Ru", "Ru", "Ru", "Ru", "Ru", "Ru", "Ru", "Ru", "Ru", "Ru", "Ru", "Ru", "Ru", "Ru", "Ru", "Ru", "Ru", "Ru", "Ru", "Ru", "Ru", "Ru", "Ru", "Ru", "Ru", "Ru", "Ru"], "positions_A": [[-13.25, 7.728, 19.544], [-13.169, 7.753, 17.12], [-13.235, 9.896, 20.698], [-13.403, 9.903, 15.932], [-15.173, 10.962, 19.635], [-15.246, 10.857, 17.237], [-15.004, 13.24, 20.463], [-15.506, 12.847, 15.852], [-9.526, 7.782, 19.394], [-9.496, 7.75, 16.936], [-9.558, 9.916, 20.613], [-9.356, 9.972, 15.685], [-11.431, 10.978, 19.419], [-11.319, 10.901, 16.962], [-11.517, 13.216, 20.361], [-11.086, 13.049, 15.639], [-13.28, 14.271, 18.87], [-13.334, 14.149, 16.208], [-13.218, 16.272, 20.437], [-13.284, 16.904, 15.445], [-5.743, 7.755, 19.694], [-5.651, 7.677, 17.244], [-5.79, 9.926, 20.859], [-5.621, 9.817, 16.014], [-7.606, 11.004, 19.592], [-7.567, 10.94, 17.138], [-7.709, 13.167, 20.762], [-7.465, 13.171, 16.059], [-9.505, 14.263, 19.485], [-9.44, 14.18, 17.059], [-9.586, 16.41, 20.662], [-9.424, 16.408, 15.918], [-2.071, 7.731, 19.639], [-2.137, 7.714, 17.204], [-1.959, 9.904, 20.796], [-1.98, 9.896, 16.092], [-3.879, 11.004, 19.751], [-3.894, 10.922, 17.324], [-3.893, 13.185, 20.889], [-4.0, 13.051, 16.113], [-5.775, 14.29, 19.744], [-5.712, 14.34, 17.311], [-5.765, 16.432, 20.924], [-5.746, 16.355, 15.817], [-5.251, 7.296, 13.72], [-2.58, 3.586, 13.702], [0.049, -0.08, 13.682], [-8.842, 5.01, 13.721], [-6.107, 1.285, 13.689], [-12.302, 2.735, 13.686], [-9.587, -0.885, 13.649], [-2.748, 0.167, 13.711], [-1.928, 6.195, 13.75], [-12.343, -0.7, 13.714], [-8.003, 7.502, 13.642], [-5.368, 3.854, 13.676], [-11.564, 5.273, 13.834], [-8.838, 1.538, 13.748], [-4.797, -0.474, 12.34], [-4.003, 5.546, 12.334], [-1.325, 1.83, 12.343], [-10.21, 6.952, 12.353], [-7.496, 3.244, 12.335], [-13.664, 4.632, 12.348], [-11.012, 0.947, 12.326], [-3.986, 1.94, 12.336], [-3.175, 7.974, 12.339], [-13.636, 1.004, 12.32], [-7.411, -0.411, 12.298], [-6.653, 5.637, 12.332], [-10.951, -2.685, 12.362], [-10.134, 3.325, 12.323], [-6.161, 1.392, 10.999], [-5.358, 7.424, 10.999], [-2.679, 3.712, 10.999], [-9.644, -0.928, 10.999], [-8.84, 5.104, 10.999], [-15.001, 6.496, 10.999], [-12.322, 2.784, 10.999], [-5.313, 3.789, 10.999], [-2.634, 0.077, 10.999], [-1.83, 6.109, 10.999], [-8.795, 1.469, 10.999], [-7.992, 7.501, 10.999], [-12.278, -0.851, 10.999], [-11.474, 5.181, 10.999], [-7.5, 3.248, 9.622], [-4.822, -0.464, 9.622], [-4.018, 5.568, 9.622], [-10.983, 0.928, 9.622], [-10.179, 6.96, 9.622], [-1.339, 1.856, 9.622], [-13.662, 4.64, 9.622], [-6.652, 5.645, 9.622], [-3.974, 1.933, 9.622], [-3.17, 7.965, 9.622], [-10.135, 3.325, 9.622], [-7.456, -0.387, 9.622], [-13.617, 1.005, 9.622], [-12.813, 7.037, 9.622], [-8.84, 5.104, 8.255], [-6.161, 1.392, 8.255], [-5.358, 7.424, 8.255], [-12.322, 2.784, 8.255], [-9.644, -0.928, 8.255], [-2.679, 3.712, 8.255], [-15.001, 6.496, 8.255], [-7.992, 7.501, 8.255], [-5.313, 3.789, 8.255], [-2.634, 0.077, 8.255], [-11.474, 5.181, 8.255], [-8.795, 1.469, 8.255], [-1.83, 6.109, 8.255], [-12.278, -0.851, 8.255], [-10.179, 6.96, 6.966], [-7.5, 3.248, 6.966], [-4.822, -0.464, 6.966], [-13.662, 4.64, 6.966], [-10.983, 0.928, 6.966], [-4.018, 5.568, 6.966], [-1.339, 1.856, 6.966], [-7.456, -0.387, 6.966], [-6.652, 5.645, 6.966], [-3.974, 1.933, 6.966], [-12.813, 7.037, 6.966], [-10.135, 3.325, 6.966], [-3.17, 7.965, 6.966], [-13.617, 1.005, 6.966]]}}, {"contact_thickness": "7 planes", "contact_strains": [0.0004, -0.0366], "area_A2": 133.98, "weight": 0.5, "values": {"electron_barrier_eV": 0.997, "hole_barrier_eV": 1.991, "work_function_of_slab_underside_eV": 4.414, "vacuum_level_change_on_adding_sheet_eV": -0.104, "rigid_work_of_separation_J_per_m2": 1.606, "spacing_between_outer_planes_A": 2.167}, "largest_force_eV_per_A": 0.036, "structure_from_learned_potential": {"cell_A": [[-1.875, 9.743, 0.0], [-13.126, -3.248, 0.0], [0.0, 0.0, 29.285]], "symbols": ["Ga", "Ga", "Se", "Se", "Ga", "Ga", "Se", "Se", "Ga", "Ga", "Se", "Se", "Ga", "Ga", "Se", "Se", "Ga", "Ga", "Se", "Se", "Ga", "Ga", "Se", "Se", "Ga", "Ga", "Se", "Se", "Ga", "Ga", "Se", "Se", "Ga", "Ga", "Se", "Se", "Ga", "Ga", "Se", "Se", "Ga", "Ga", "Se", "Se", "Ru", "Ru", "Ru", "Ru", "Ru", "Ru", "Ru", "Ru", "Ru", "Ru", "Ru", "Ru", "Ru", "Ru", "Ru", "Ru", "Ru", "Ru", "Ru", "Ru", "Ru", "Ru", "Ru", "Ru", "Ru", "Ru", "Ru", "Ru", "Ru", "Ru", "Ru", "Ru", "Ru", "Ru", "Ru", "Ru", "Ru", "Ru", "Ru", "Ru", "Ru", "Ru", "Ru", "Ru", "Ru", "Ru", "Ru", "Ru", "Ru", "Ru", "Ru", "Ru", "Ru", "Ru", "Ru", "Ru", "Ru", "Ru", "Ru", "Ru", "Ru", "Ru", "Ru", "Ru", "Ru", "Ru", "Ru", "Ru", "Ru", "Ru", "Ru", "Ru", "Ru", "Ru", "Ru", "Ru", "Ru", "Ru", "Ru", "Ru", "Ru", "Ru", "Ru", "Ru", "Ru", "Ru", "Ru", "Ru", "Ru", "Ru", "Ru", "Ru", "Ru", "Ru", "Ru", "Ru", "Ru", "Ru"], "positions_A": [[-13.287, 7.71, 20.917], [-13.226, 7.721, 18.473], [-13.264, 9.878, 22.068], [-13.473, 9.875, 17.278], [-15.215, 10.926, 21.006], [-15.294, 10.817, 18.595], [-15.072, 13.198, 21.861], [-15.532, 12.81, 17.206], [-9.575, 7.748, 20.828], [-9.6, 7.744, 18.348], [-9.592, 9.893, 22.03], [-9.34, 9.915, 17.034], [-11.441, 10.918, 20.747], [-11.36, 10.836, 18.247], [-11.553, 13.151, 21.726], [-11.153, 12.994, 16.963], [-13.335, 14.248, 20.265], [-13.364, 14.131, 17.545], [-13.276, 16.248, 21.862], [-13.335, 16.888, 16.794], [-5.789, 7.718, 21.042], [-5.773, 7.669, 18.561], [-5.83, 9.884, 22.228], [-5.708, 9.813, 17.326], [-7.652, 10.956, 20.962], [-7.611, 10.929, 18.486], [-7.732, 13.136, 22.12], [-7.554, 13.156, 17.42], [-9.554, 14.226, 20.866], [-9.54, 14.132, 18.427], [-9.612, 16.373, 22.059], [-9.557, 16.358, 17.307], [-2.114, 7.688, 20.982], [-2.192, 7.654, 18.521], [-2.013, 9.871, 22.143], [-2.044, 9.845, 17.467], [-3.933, 10.97, 21.094], [-3.969, 10.883, 18.646], [-3.938, 13.142, 22.263], [-4.035, 13.011, 17.444], [-5.799, 14.262, 21.084], [-5.764, 14.311, 18.62], [-5.808, 16.401, 22.285], [-5.872, 16.362, 17.187], [-5.262, 7.324, 15.074], [-2.647, 3.666, 15.046], [-0.002, 0.024, 15.029], [-8.816, 5.031, 15.083], [-6.134, 1.32, 15.068], [-12.295, 2.787, 15.053], [-9.583, -0.92, 15.008], [-2.697, 0.113, 15.06], [-1.9, 6.125, 15.076], [-12.305, -0.786, 15.054], [-7.973, 7.514, 15.018], [-5.309, 3.798, 15.017], [-11.554, 5.295, 15.189], [-8.848, 1.536, 15.109], [-4.806, -0.482, 13.699], [-4.009, 5.553, 13.681], [-1.34, 1.846, 13.711], [-10.175, 6.938, 13.721], [-7.496, 3.228, 13.718], [-13.656, 4.633, 13.739], [-10.99, 0.938, 13.709], [-3.985, 1.934, 13.707], [-3.168, 7.975, 13.714], [-13.622, 1.02, 13.715], [-7.436, -0.393, 13.674], [-6.656, 5.645, 13.717], [-10.944, -2.687, 13.7], [-10.137, 3.341, 13.697], [-6.161, 1.392, 12.36], [-5.358, 7.424, 12.36], [-2.679, 3.712, 12.36], [-9.644, -0.928, 12.36], [-8.84, 5.104, 12.36], [-15.001, 6.496, 12.36], [-12.322, 2.784, 12.36], [-5.313, 3.789, 12.36], [-2.634, 0.077, 12.36], [-1.83, 6.109, 12.36], [-8.795, 1.469, 12.36], [-7.992, 7.501, 12.36], [-12.278, -0.851, 12.36], [-11.474, 5.181, 12.36], [-7.5, 3.248, 11.002], [-4.822, -0.464, 11.002], [-4.018, 5.568, 11.002], [-10.983, 0.928, 11.002], [-10.179, 6.96, 11.002], [-1.339, 1.856, 11.002], [-13.662, 4.64, 11.002], [-6.652, 5.645, 11.002], [-3.974, 1.933, 11.002], [-3.17, 7.965, 11.002], [-10.135, 3.325, 11.002], [-7.456, -0.387, 11.002], [-13.617, 1.005, 11.002], [-12.813, 7.037, 11.002], [-8.84, 5.104, 9.619], [-6.161, 1.392, 9.619], [-5.358, 7.424, 9.619], [-12.322, 2.784, 9.619], [-9.644, -0.928, 9.619], [-2.679, 3.712, 9.619], [-15.001, 6.496, 9.619], [-7.992, 7.501, 9.619], [-5.313, 3.789, 9.619], [-2.634, 0.077, 9.619], [-11.474, 5.181, 9.619], [-8.795, 1.469, 9.619], [-1.83, 6.109, 9.619], [-12.278, -0.851, 9.619], [-10.179, 6.96, 8.274], [-7.5, 3.248, 8.274], [-4.822, -0.464, 8.274], [-13.662, 4.64, 8.274], [-10.983, 0.928, 8.274], [-4.018, 5.568, 8.274], [-1.339, 1.856, 8.274], [-7.456, -0.387, 8.274], [-6.652, 5.645, 8.274], [-3.974, 1.933, 8.274], [-12.813, 7.037, 8.274], [-10.135, 3.325, 8.274], [-3.17, 7.965, 8.274], [-13.617, 1.005, 8.274], [-9.644, -0.928, 7.0], [-8.84, 5.104, 7.0], [-6.161, 1.392, 7.0], [-15.001, 6.496, 7.0], [-12.322, 2.784, 7.0], [-5.358, 7.424, 7.0], [-2.679, 3.712, 7.0], [-8.795, 1.469, 7.0], [-7.992, 7.501, 7.0], [-5.313, 3.789, 7.0], [-12.278, -0.851, 7.0], [-11.474, 5.181, 7.0], [-2.634, 0.077, 7.0], [-1.83, 6.109, 7.0]]}, "structure_after_dft": {"cell_A": [[-1.875, 9.743, 0.0], [-13.126, -3.248, 0.0], [0.0, 0.0, 29.285]], "symbols": ["Ga", "Ga", "Se", "Se", "Ga", "Ga", "Se", "Se", "Ga", "Ga", "Se", "Se", "Ga", "Ga", "Se", "Se", "Ga", "Ga", "Se", "Se", "Ga", "Ga", "Se", "Se", "Ga", "Ga", "Se", "Se", "Ga", "Ga", "Se", "Se", "Ga", "Ga", "Se", "Se", "Ga", "Ga", "Se", "Se", "Ga", "Ga", "Se", "Se", "Ru", "Ru", "Ru", "Ru", "Ru", "Ru", "Ru", "Ru", "Ru", "Ru", "Ru", "Ru", "Ru", "Ru", "Ru", "Ru", "Ru", "Ru", "Ru", "Ru", "Ru", "Ru", "Ru", "Ru", "Ru", "Ru", "Ru", "Ru", "Ru", "Ru", "Ru", "Ru", "Ru", "Ru", "Ru", "Ru", "Ru", "Ru", "Ru", "Ru", "Ru", "Ru", "Ru", "Ru", "Ru", "Ru", "Ru", "Ru", "Ru", "Ru", "Ru", "Ru", "Ru", "Ru", "Ru", "Ru", "Ru", "Ru", "Ru", "Ru", "Ru", "Ru", "Ru", "Ru", "Ru", "Ru", "Ru", "Ru", "Ru", "Ru", "Ru", "Ru", "Ru", "Ru", "Ru", "Ru", "Ru", "Ru", "Ru", "Ru", "Ru", "Ru", "Ru", "Ru", "Ru", "Ru", "Ru", "Ru", "Ru", "Ru", "Ru", "Ru", "Ru", "Ru", "Ru", "Ru", "Ru", "Ru"], "positions_A": [[-13.246, 7.773, 20.918], [-13.168, 7.784, 18.494], [-13.22, 9.952, 22.048], [-13.419, 9.926, 17.299], [-15.167, 11.016, 20.998], [-15.253, 10.9, 18.6], [-15.0, 13.289, 21.843], [-15.512, 12.878, 17.195], [-9.514, 7.83, 20.778], [-9.493, 7.785, 18.32], [-9.55, 9.973, 21.979], [-9.354, 10.001, 17.046], [-11.412, 11.026, 20.764], [-11.327, 10.912, 18.305], [-11.511, 13.261, 21.711], [-11.099, 13.098, 17.049], [-13.285, 14.329, 20.248], [-13.342, 14.194, 17.592], [-13.213, 16.325, 21.818], [-13.277, 16.929, 16.833], [-5.746, 7.811, 21.081], [-5.658, 7.75, 18.636], [-5.781, 9.984, 22.236], [-5.615, 9.869, 17.38], [-7.594, 11.057, 20.96], [-7.57, 10.99, 18.502], [-7.702, 13.219, 22.133], [-7.476, 13.222, 17.427], [-9.494, 14.325, 20.861], [-9.439, 14.247, 18.436], [-9.581, 16.461, 22.057], [-9.411, 16.467, 17.294], [-2.062, 7.785, 21.014], [-2.122, 7.746, 18.579], [-1.953, 9.957, 22.176], [-1.975, 9.923, 17.459], [-3.868, 11.054, 21.122], [-3.885, 10.962, 18.692], [-3.883, 13.236, 22.257], [-4.005, 13.087, 17.475], [-5.767, 14.337, 21.114], [-5.714, 14.371, 18.681], [-5.759, 16.482, 22.29], [-5.774, 16.411, 17.233], [-5.228, 7.28, 15.088], [-2.578, 3.583, 15.064], [0.062, -0.09, 15.056], [-8.837, 4.987, 15.092], [-6.109, 1.281, 15.055], [-12.3, 2.725, 15.058], [-9.58, -0.9, 15.006], [-2.744, 0.17, 15.076], [-1.924, 6.204, 15.11], [-12.346, -0.679, 15.088], [-8.013, 7.504, 15.013], [-5.37, 3.857, 15.039], [-11.571, 5.284, 15.205], [-8.853, 1.582, 15.133], [-4.792, -0.483, 13.705], [-3.998, 5.545, 13.69], [-1.316, 1.829, 13.699], [-10.196, 6.944, 13.715], [-7.489, 3.234, 13.696], [-13.654, 4.63, 13.713], [-10.995, 0.942, 13.697], [-3.991, 1.94, 13.698], [-3.179, 7.979, 13.703], [-13.642, 1.014, 13.682], [-7.429, -0.402, 13.668], [-6.664, 5.644, 13.701], [-10.956, -2.68, 13.72], [-10.146, 3.333, 13.683], [-6.161, 1.392, 12.356], [-5.358, 7.424, 12.356], [-2.679, 3.712, 12.356], [-9.644, -0.928, 12.356], [-8.84, 5.104, 12.356], [-15.001, 6.496, 12.356], [-12.322, 2.784, 12.356], [-5.313, 3.789, 12.356], [-2.634, 0.077, 12.356], [-1.83, 6.109, 12.356], [-8.795, 1.469, 12.356], [-7.992, 7.501, 12.356], [-12.278, -0.851, 12.356], [-11.474, 5.181, 12.356], [-7.5, 3.248, 11.001], [-4.822, -0.464, 11.001], [-4.018, 5.568, 11.001], [-10.983, 0.928, 11.001], [-10.179, 6.96, 11.001], [-1.339, 1.856, 11.001], [-13.662, 4.64, 11.001], [-6.652, 5.645, 11.001], [-3.974, 1.933, 11.001], [-3.17, 7.965, 11.001], [-10.135, 3.325, 11.001], [-7.456, -0.387, 11.001], [-13.617, 1.005, 11.001], [-12.813, 7.037, 11.001], [-8.84, 5.104, 9.607], [-6.161, 1.392, 9.607], [-5.358, 7.424, 9.607], [-12.322, 2.784, 9.607], [-9.644, -0.928, 9.607], [-2.679, 3.712, 9.607], [-15.001, 6.496, 9.607], [-7.992, 7.501, 9.607], [-5.313, 3.789, 9.607], [-2.634, 0.077, 9.607], [-11.474, 5.181, 9.607], [-8.795, 1.469, 9.607], [-1.83, 6.109, 9.607], [-12.278, -0.851, 9.607], [-10.179, 6.96, 8.261], [-7.5, 3.248, 8.261], [-4.822, -0.464, 8.261], [-13.662, 4.64, 8.261], [-10.983, 0.928, 8.261], [-4.018, 5.568, 8.261], [-1.339, 1.856, 8.261], [-7.456, -0.387, 8.261], [-6.652, 5.645, 8.261], [-3.974, 1.933, 8.261], [-12.813, 7.037, 8.261], [-10.135, 3.325, 8.261], [-3.17, 7.965, 8.261], [-13.617, 1.005, 8.261], [-9.644, -0.928, 6.966], [-8.84, 5.104, 6.966], [-6.161, 1.392, 6.966], [-15.001, 6.496, 6.966], [-12.322, 2.784, 6.966], [-5.358, 7.424, 6.966], [-2.679, 3.712, 6.966], [-8.795, 1.469, 6.966], [-7.992, 7.501, 6.966], [-5.313, 3.789, 6.966], [-12.278, -0.851, 6.966], [-11.474, 5.181, 6.966], [-2.634, 0.077, 6.966], [-1.83, 6.109, 6.966]]}}], "notes_on_the_results": {"notes": ["in the first cell, the atoms of the sheet's lowest plane lie from 1.74 to 2.40 Å over the contact's top plane, and the barriers are means over places that differ by up to 0.30 eV", "in the second cell, the atoms of the sheet's lowest plane lie from 1.76 to 2.40 Å over the contact's top plane, and the barriers are means over places that differ by up to 0.30 eV", "a bond in the sheet has changed by over 10%, so the barriers only say where the free sheet's edges would lie"]}, "run_times": ["starting structure from the learned potential PET-MAD, 2 runs (128 to 142 atoms): 118 to 173 s each on 16 vCPUs (AMD EPYC).", "r²SCAN+rVV10 relaxation in our DFT code, 2 runs (128 to 142 atoms): 584 to 704 s each on 60 vCPUs (AMD EPYC).", "r²SCAN+rVV10 single point in our DFT code, 2 runs (128 to 142 atoms): 254 to 309 s each on 60 vCPUs (AMD EPYC, Intel Xeon).", "r²SCAN+rVV10 single points on the whole and its two parts in our DFT code, 2 runs (128 to 142 atoms): 272 to 596 s each on 60 vCPUs (AMD EPYC, Intel Xeon)."]}